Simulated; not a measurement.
{"formula": "V2Mo3Cr2", "space_group": "C2/m", "property": "relaxed structure and formation energy", "method": {"name": "r²SCAN", "program": "dft", "known_error": "On magnetic metals in our tests, it missed measured formation enthalpies by 0.08 eV per atom and volumes by 2% on average. Its competing phases and elements may have used any of our builds. Put on one zero, their energies agreed within 0.13 meV per atom in nine of ten, but about one magnetic run in fifty ended in another state."}, "notes": ["A learned potential took the relaxation's first steps, and DFT finished it. No distortion of lower symmetry was looked for, except any that an order of spins or orbitals brings, so the crystal may be unstable against one.", "The hull is built from a list of measured and predicted phases of these elements, in the same method. Most of those were relaxed by a learned potential and then loosely by DFT, which in a few left the potential's cell as it was.", "In our tests the cohesive energies of 22 transition metals missed by 0.4 eV per atom on average, and a compound carries its elements' errors in proportion.", "The states at the Fermi level are averaged over about 0.1 eV.", "A label such as Mo1 counts that element's sites, in the structure's order.", "The formation energy is relative to bcc V, bcc Mo and antiferromagnetic bcc Cr.", "Our list of phases has no other structure of this formula, so none was compared.", "r²SCAN puts the magnetic metals Cr, Fe and Co too low in energy beside many of their compounds, so one that has been made can seem unstable, most of all where that element is among its competing phases. In our tests, the formation energies of CoSb, Co₂P, Zr₂Co, HfCo₂, FeGe, FeSi and Cr₃Si lay about 0.1 to 0.2 eV per atom above measured ones, but those of Pt's alloys with Cr or Fe (CrPt₃, FePt, FePt₃ and Fe₃Pt) lay about as far below.", "r²SCAN can give a metal moments that are too large, or that the real one lacks, and can choose the wrong order."], "values": {"formation_energy_eV_per_atom": -0.001, "energy_above_hull_meV_per_atom": 96, "cohesive_energy_eV_per_atom": 4.75, "band_gap_eV": 0.0, "states_at_fermi_level_per_eV_per_atom": 0.38, "unenhanced_sommerfeld_coefficient_mJ_per_K2_per_mol_of_atoms": 0.89, "density_g_per_cm3": 8.28, "volume_Å3_per_atom": 14.15, "magnetic_order": "antiferromagnetic", "kind_of_order_is_decided_in_this_method": true, "net_moment_μB_per_formula_unit": 0.0, "dimensions_of_bonding": 3, "is_polar": false, "nearest_neighbours_Å": {"V–Cr": 2.6, "V–Mo": 2.62, "Mo–Mo": 2.64}, "neighbours": {"V": "5 Cr (2 at 2.60, 2 at 2.62 and 1 at 3.03 Å), 6 Mo (4 at 2.62 to 2.69 and 2 at 3.04 to 3.13 Å) and 3 V (1 at 2.98 and 2 at 3.05 Å)", "Mo1": "8 Mo (4 at 2.64, 2 at 3.05 and 2 at 3.06 Å), 4 V at 2.69 Å and 2 Cr at 3.07 Å", "Mo2": "4 V (2 at 2.62, 1 at 3.04 and 1 at 3.13 Å), 3 Cr (2 at 2.63 and 1 at 3.00 Å) and 7 Mo at 2.64 to 3.06 Å", "Cr": "5 V (2 at 2.60, 2 at 2.62 and 1 at 3.03 Å), 5 Cr (2 at 2.63, 1 at 3.01 and 2 at 3.05 Å) and 4 Mo (2 at 2.63, 1 at 3.00 and 1 at 3.07 Å)"}, "lowest_mixture_of_other_formulas": [{"formula": "V2Mo3", "space_group": "R-3m", "share_of_atoms": 0.714, "formation_energy_eV_per_atom": -0.137, "structure_is_from": "Alexandria"}, {"formula": "Cr", "share_of_atoms": 0.286}], "energy_above_that_mixture_meV_per_atom": 96}, "structure": {"cell": {"a": 9.585, "b": 3.045, "c": 6.863, "beta": 98.48}, "sites": [["V", "4i", 0.4279, 0, 0.2918], ["Mo", "2a", 0, 0, 0], ["Mo", "4i", 0.2858, 0, 0.8504], ["Cr", "4i", 0.1422, 0, 0.4317]], "relaxed_in": "r²SCAN", "before_relaxation": {"source": "a calculated one from the Alexandria database", "space_group": "C2/m", "cell": {"a": 9.627, "b": 3.037, "c": 6.745, "beta": 97.54}, "sites": [["V", "4i", 0.4292, 0, 0.2981], ["Mo", "2a", 0, 0, 0], ["Mo", "4i", 0.2862, 0, 0.8463], ["Cr", "4i", 0.1434, 0, 0.4333]]}}, "run_times": {"relaxation_and_ground_state": ["The learned potential PET-OMat, first guess at the structure, which DFT may not use (7 atoms): 11 s on 4 vCPUs (AMD EPYC).", "r²SCAN single point, 4 runs (7 atoms): from 13 s to 16 s (both of those: 108 k-points, spin-polarised) on 4 vCPUs (AMD EPYC), summing to 55 s.", "r²SCAN single point, 26 runs: from 10 s (7 atoms, 960 k-points) to 40 s (14 atoms, 240 k-points, spin-polarised, light settings) on 16 vCPUs (AMD EPYC), summing to 9.1 min.", "r²SCAN relaxation, 7 runs: from 11 s (7 atoms, 432 k-points, 7 steps) to 62 s (14 atoms, 480 k-points, spin-polarised, 6 steps) on 16 vCPUs (AMD EPYC), summing to 4.2 min.", "r²SCAN single point, 2 runs (spin-polarised, light settings): 27 s (7 atoms, 432 k-points) and 50 s (14 atoms, 216 k-points) on 16 vCPUs (AMD EPYC).", "r²SCAN single point with band energies (14 atoms, 480 k-points, bands at 314 k-points, spin-polarised): 60 s on 16 vCPUs (AMD EPYC).", "Together these used 4.2 vCPU-hours."]}}